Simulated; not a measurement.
{"formula": "MgNi2Zn2", "space_group": "P4/mbm", "property": "optical response and colour of a metal", "method": {"name": "r²SCAN", "program": "dft", "known_error": "In our tests on 21 metals, its reflectance near 633 nm missed the measured one by 4 percentage points in the median, but by 19 to 28 in copper, TiN and AuAl₂, and in an earlier test by 38 in VN."}, "notes": ["The spectrum is that of independent particles, without local fields or spin–orbit coupling. The free electrons' damping isn't calculated, but taken as 0.1 eV. The transitions between bands are smeared by 0.1 eV, and their lifetimes, which would smooth peaks and dips, are left out.", "A reflectance is a flat surface's at normal incidence, and the colour is that of its mirror reflection in daylight. They and ε are means over polarisations. The film is free-standing and has that mean ε, and the sunlight is AM1.5G. The sphere is far smaller than the wavelength, and a value for a range is a mean over photon energy. The dip is the lowest clear local minimum from 390 to 750 nm, and its place is only rough.", "The lowest plasmon is taken as the first energy at which ε₁ rises through zero with an ε₂ under 2, or under 5 if that zero is sharp. The strongest peak of energy loss can lie far higher. Over 8 eV ε₁ often grazes zero, so the plasmon can be many eV wide, and another zero could have counted. Its energy hasn't been tested against measurement."], "structure": {"cell": {"a": 6.954, "c": 2.723}, "sites": [["Mg", "2a", 0, 0, 0], ["Ni", "4h", 0.1687, 0.6687, 0.5], ["Zn", "4g", 0.3716, 0.8716, 0]], "relaxed_in": "r²SCAN", "starting_structure": "a calculated one from the Alexandria database"}, "values": {"unscreened_plasma_energy_of_free_electrons_eV": 5.19, "least_unscreened_plasma_energy_over_polarisations_eV": 4.43, "polarisation_of_plasmon_and_onset": "across c", "lowest_plasmon_eV": 14.28, "interband_onset_eV": null, "reflectance_percent": {"450 nm": 40, "550 nm": 57, "633 nm": 60, "650 nm": 60}, "permittivity_at_633_nm": {"ε1": -4.5, "ε2": 15}, "dip_in_reflectance": {"wavelength_nm": 450, "reflectance_percent": 40}, "interband_ε2": {"0.5 eV": 46, "0.75 eV": 38, "1 eV": 32, "1.25 eV": 30, "1.5 eV": 21, "2 eV": 15, "3 eV": 12, "5 eV": 6.9}, "plasmonic_quality_−ε1/ε2_at_633_nm": 0.3, "colour_CIELAB": {"L*": 80, "a*": 0, "b*": 15, "C*": 15}, "sunlight_absorbed_by_an_opaque_piece_percent": 39, "daylight_through_a_10_nm_film_percent": 35, "width_of_hyperbolic_range_eV": 0.0, "absorption_of_a_small_sphere_in_water_um2_per_um3": {"400 to 700 nm": 19, "700 to 1350 nm": 5.3}, "mean_interband_ε2_from_800_to_2500_nm": 33}, "ground_state": {"method": "r²SCAN", "program": "dft", "energy_above_hull_meV_per_atom": 77, "magnetic_order": "none"}, "notes_on_the_results": {"notes": ["The free electrons' plasma energy is 5.19 eV (5.5 across c and 4.4 along c). The plasmon is given for light polarised across c, where the crystal conducts best. That polarisation's ε₁ first rises through zero at 2.80 eV, but with an ε₂ of 9.8 that is too damped to count as a plasmon. The lowest zero that is sharp, or has little loss, is the plasmon at 14.28 eV.", "Up to 8 eV, the mean ε₂ of the transitions between bands has a local peak of 16 at 3.5 eV. For light polarised across c, the ε₂ of the transitions between bands is already over 1 at 0.3 eV, the lowest energy that is looked at, so no onset is given. A clear window, in which it stays under 1 just above the plasmon, is looked for only where the plasmon lies under 5 eV.", "At 633 nm, by axis, ε is −10 + 14i across c and 7.2 + 17i along c. Depending on the polarisation, it reflects 66% across c and 46% along c, a contrast of 20 points.", "Between 0.5 and 5 eV, a small sphere of it in water absorbs with its most prominent peak at 2.56 eV, where its cross-section for each volume is 26 μm² per μm³ and ε is −2.9 + 8.7i for the polarisation that absorbs most. By 5 eV that cross-section has risen further, to 80. The sphere's plasmon needs ε₁ near −3.5 and a small ε₂.", "From 1.39 eV to 2.79 eV, ε₁ is negative for one polarisation and positive for another, and that is the widest of several such stretches. But to count as hyperbolic it has to be larger in size than ε₂ in both, and no such range is 0.05 eV wide. Within that stretch it comes nearest at 1.76 eV, where ε is −16 + 15i across c and 10 + 12i along c."]}, "run_times": {"this_property": ["r²SCAN single point with independent-particle optics (10 atoms, 450 k-points, 225-point k-mesh for the optics, 135 bands, k·p interpolation between the k-points): 2.0 min on 4 vCPUs (Intel Xeon)."]}}